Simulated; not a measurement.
{"formula": "LaGaO3", "space_group": "Pnma", "property": "vacancy", "of": {"defect": "O vacancy", "site": ["O", "8d", 0.2262, 0.5371, 0.7267], "charge": 0}, "method": {"name": "r²SCAN supercell, relaxed in a fixed cell", "program": "dft", "known_error": "In 25 pure metals the vacancy's energy was 0.3 eV from the measured one on average and up to 1.1 eV off, and O's in twelve oxides 0.8 eV and up to 1.9; no alloy or metallic compound was checked, and of magnetic compounds only two oxides, whose O vacancies were 0.3 and 0.9 eV too high."}, "notes": ["It is in a supercell of 80 atoms that repeats every 11.0 Å.", "In the compound the chemical potential of O is at most its element's, and wherever it is lower, the vacancy costs less by as much.", "Only the neutral defect was calculated, though in a crystal with a gap a charged one may cost less.", "An element's sites are numbered in the order in which the structure lists them.", "The remaining notes are on the crystal's structure and ground state.", "The gap in r²SCAN is typically 20 to 30% too narrow, by our tests."], "structure": {"cell": {"a": 5.501, "b": 7.782, "c": 5.523}, "sites": [["La", "4c", 0.0203, 0.25, 0.4947], ["Ga", "4a", 0, 0, 0], ["O", "4c", -0.0086, 0.25, 0.9307], ["O", "8d", 0.2262, 0.5371, 0.7267]], "relaxed_in": "r²SCAN", "starting_structure": "a measured one from the Crystallography Open Database"}, "values": {"formation_energy_with_its_atom_put_in_its_element_eV": 5.66, "the_same_with_no_atom_moved_eV": 5.81, "element_as": "O₂ molecules", "change_of_net_moment_muB": 0.0}, "ground_state": {"method": "r²SCAN", "program": "dft", "energy_above_hull_meV_per_atom": 0, "magnetic_order": "none"}, "notes_on_the_results": {"notes": ["Of the sites that DFT relaxed, the cheapest is O2.", "Relaxing moves the nearest atoms: 2 Ga by 0.16 Å inwards on average.", "The crystal's gap in r²SCAN is 4.39 eV, and the vacancy leaves 2.0 electrons in it, about 2.1 eV above the valence band.", "A learned potential (PET-OMat) gave DFT its first guesses, and found no other low minimum by pushing the atoms around this vacancy. Also relaxed: O1, at the same energy (its largest move is O's 0.38 Å and its highest filled level lies about 2.1 eV above the valence band)."]}, "run_times": {"this_property": ["The learned potential PET-OMat, relaxations of a supercell with a vacancy (79 atoms, 2 defect positions): 73 s on 16 vCPUs (AMD EPYC).", "r²SCAN relaxation in a fixed cell, 4 runs (8 k-points): from 26 s (80 atoms, 4 steps) to 51 s (79 atoms, 7 steps) on 16 vCPUs (AMD EPYC), summing to 2.7 min.", "r²SCAN single point, 10 runs (79 atoms): from 20 s (8 k-points) to 48 s (8 k-points, spin-polarised) on 16 vCPUs, summing to 5.5 min.", "r²SCAN single point, 2 runs (20 atoms): 14 s (32 k-points) and 18 s (64 k-points) on 4 vCPUs (AMD EPYC).", "Together these used 2.6 vCPU-hours.", "Its runs, timed or not, include those on the perfect crystal, but not any shared ones behind its element's energy."]}}